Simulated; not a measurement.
{"formula": "EuRu2Si2", "space_group": "I4/mmm", "property": "magnetic ground state among collinear orders", "method": {"name": "r²SCAN", "program": "dft", "known_error": "On compounds whose moments are Eu's in our tests, it told rightly whether a magnet has a net moment or is an antiferromagnet in 40 of 65, gave a net moment to 25 of the 51 antiferromagnets, and gave moments to all 6 that have no magnetic order. Its competing phases and elements may have used one too. Put on one zero, their energies agreed within 0.13 meV per atom in nine of ten, but about one magnetic run in fifty ended in another state."}, "notes": ["The moments are spins alone, and a site's is that within a sphere whose radius is about 0.4 of its atom's shortest bond.", "The polarisation is averaged over about 0.1 eV.", "Eu's filled 4f levels lie too high, and can add states of one spin at the Fermi level, so the polarisation may be far too large.", "r²SCAN puts Eu's filled 4f levels too high, which narrows the gap of a compound of divalent Eu or closes it, and its volume can be 5% too small. It also binds trivalent Eu too weakly, by about 0.6 eV for each Eu atom beyond its usual error, in our test against measurement.", "r²SCAN can choose the wrong magnetic order in a metal."], "caution": "Some of these results are doubtful; see the notes after them.", "structure": {"cell": {"a": 4.206, "c": 9.829}, "sites": [["Eu", "2a", 0, 0, 0], ["Ru", "4d", 0, 0.5, 0.25], ["Si", "4e", 0, 0, 0.3604]], "relaxed_in": "r²SCAN", "starting_structure": "a calculated one from the Materials Project"}, "values": {"magnetic_order": "ferromagnetic", "kind_of_order_is_decided_in_this_method": true, "net_moment_μB_per_formula_unit": 7.0, "magnetisation_T": 0.94, "site_moments_μB": {"Eu": 6.72}, "spin_polarisation_at_fermi_level_percent": 51, "list_of_orders": [{"order": "parallel spins", "energy_meV_per_magnetic_atom": 0}, {"order": "spins opposed in 1/4 of the Eu–Eu pairs at 4.21 Å and 1/4 at 5.74 Å", "energy_meV_per_magnetic_atom": 25}, {"order": "spins opposed in half of the Eu–Eu pairs at 4.21 Å and half at 5.74 Å", "energy_meV_per_magnetic_atom": 30}, {"order": "spins opposed in all of the Eu–Eu pairs at 4.21 Å and half at 5.74 Å", "energy_meV_per_magnetic_atom": 32}]}, "ground_state": {"method": "r²SCAN", "program": "dft", "energy_above_hull_meV_per_atom": 0}, "notes_on_the_results": {"notes": ["By their coarse meshes of k-points, the list's energies can be several meV off.", "This is the lowest state found from five collinear starts. The list's distances and energies, per Eu, are from rougher runs with fewer k-points, on the structure relaxed from parallel spins. With the two compared states relaxed and with the full k-points, the best other state of short period lies 29 meV per Eu higher. An order that turns over less often, as with two layers up and two down, lies closer to parallel spins, at +25 meV per Eu in the rougher runs, but isn't counted as the best other state. The list leaves out further states, from +47 up."]}}